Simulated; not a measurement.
{"formula": "K5AsS4Cl2", "space_group": "Amm2", "property": "refractive index and optical absorption", "method": {"name": "r²SCAN+rVV10 by independent particles, moved to HSE06's gap, without excitons, local fields, phonons or spin–orbit coupling", "program": "dft", "known_error": "In our tests on 54 crystals with direct gaps over 1.2 eV, it missed the refractive index measured below the gap by 3% on average, while Abbe numbers were about a quarter too high, and absorption near the edge was often only half the measured."}, "notes": ["The onsets share the error of HSE06's gap. In our tests on 150 semiconductors to which it gave 1 to 4 eV, HSE06 missed the measured gap by 0.3 eV on average, and was up to about 1 eV too narrow in ionic ones.", "Coordinates of k are in the reciprocal axes of the conventional cell.", "The remaining notes are on the crystal's structure and ground state.", "The gap in r²SCAN+rVV10 is typically 20 to 30% too narrow, by our tests."], "structure": {"cell": {"a": 9.391, "b": 10.466, "c": 7.457}, "sites": [["K", "2a", 0, 0, 0], ["K", "8f", 0.2585, 0.1947, 0.4895], ["As", "2b", 0.5, 0, 0.965], ["S", "4c", 0.3109, 0, 0.1346], ["S", "4e", 0.5, 0.1658, 0.791], ["Cl", "4d", 0, 0.2318, 0.742]], "relaxed_in": "r²SCAN+rVV10", "starting_structure": "a calculated one from the Alexandria database"}, "values": {"refractive_index_at_long_wavelengths": 1.77, "electronic_permittivity": 3.14, "refractive_index_at_589_nm": 1.82, "birefringence_at_long_wavelengths": 0.005, "birefringence_at_589_nm": 0.006, "abbe_number": 23, "onset_of_direct_absorption_at_1_per_μm_eV": 3.85, "onset_above_band_gap_eV": 0.54, "onset_of_direct_absorption_at_10_per_μm_eV": 4.37, "direct_absorption_at_589_nm_per_μm": 0, "efficiency_of_an_ideal_solar_cell_0.5_μm_thick_by_direct_absorption_percent": 0.6}, "ground_state": {"method": "r²SCAN+rVV10", "program": "dft", "energy_above_hull_meV_per_atom": 60, "magnetic_order": "none"}, "notes_on_the_results": {"notes": ["Every transition is moved up by 0.85 eV, which makes the least direct gap 3.31 eV, as in HSE06. That is also its band gap.", "The transition across r²SCAN+rVV10's least direct gap, at the zone-boundary point k = (0, 1, 0), is weak: its Kane energy 2|p|²/m is 0.02 eV, as a mean over polarisations (0.00 along a, 0.05 along b and 0.00 along c). No transition at that point up to 3.0 eV higher has a mean Kane energy of 1 eV.", "Direct absorption that is under 1 per μm, but can still matter in a thick piece, begins at the least direct gap of 3.31 eV.", "Some polarisation reaches 1 per μm at 3.75 eV, and at 4.07 eV all of them do, a spread of 0.32 eV. By axis, it is first reached at 3.92 eV along a, 4.07 eV along b and 3.75 eV along c.", "Up to 10 eV, the mean ε₂, smoothed by 0.1 eV, has peaks of 1.4 at 4.5 eV, 4.3 at 6.7 eV, 4.5 at 7.7 eV and 4.5 at 9.5 eV."]}, "run_times": {"this_property": ["HSE06 single point (12 atoms, 32 k-points): 16 s on 16 vCPUs (Intel Xeon).", "r²SCAN+rVV10 single point with independent-particle optics (12 atoms, 48 k-points, 24-point k-mesh for the optics, 114 bands, k·p interpolation between the k-points): 81 s on 4 vCPUs (Intel Xeon).", "r²SCAN+rVV10 single point with independent-particle optics (12 atoms, 48 k-points, 1 k-point for the optics, 24 empty bands): 29 s on 4 vCPUs (Intel Xeon).", "Together these used 12 vCPU-minutes."]}}